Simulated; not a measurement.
{"formula": "YRu2IrB", "space_group": "P4/mmm", "property": "orbital make-up of the electronic states", "method": {"name": "r²SCAN, with Löwdin's projections of the states", "program": "our DFT code", "known_error": "In our tests on 61 crystals, our DFT code and VASP agreed within 0.05 eV on a centre and 1 point on a share nine times in ten, but another choice of orbitals often changes a share by 10 to 60% of itself, and typically moves a centre by 0.1 eV, or by 0.3 for an early metal's d and 0.7 for a metal's p."}, "notes": ["Our DFT code projects the states on free atoms' orbitals, made orthogonal by Löwdin's method, and our own script averages over energy, so counts and shares are approximate.", "A shell's centre is the mean energy of the middle 80% of its filled states, over all its element's atoms, and its marks are the means around their 10% and 90% points. Its count includes its share of the bonds, so a formally empty shell has one too.", "Energies are from the Fermi level, and states are counted down to −12 eV, or −17 for Y 4d and B 2p. A shell may have gaps between its marks, so its centre is a mean and needn't be a level. Weight in a distant band can pull a mark far out, and the centre too.", "Densities of states are of both spins, and are converged to about 5%, except beside narrow peaks and in dips. Those at the Fermi level are averaged over about 0.1 eV, so beside a steep edge they take in its tail.", "The rest of the states lies in shells that aren't named, such as most elements' outer s, or in no orbital, as between the atoms. Most metals' empty p shells aren't projected on, so their neighbours' counts and shares take in part of that weight.", "The d shell of Y is wide enough to take in part of the neighbours' states, so its weight in the filled states and at the Fermi level can be too high.", "These states are calculated without spin–orbit coupling, which would split Ir 5d."], "values": {"filled_shells": {"Y 4d": {"electrons_per_atom": 2.1, "centre_eV": -2.25, "lower_mark_eV": -4.7, "upper_mark_eV": -0.4}, "Ru 4d": {"electrons_per_atom": 7.3, "centre_eV": -2.03, "lower_mark_eV": -4.8, "upper_mark_eV": -0.4}, "Ir 5d": {"electrons_per_atom": 7.9, "centre_eV": -2.83, "lower_mark_eV": -5.2, "upper_mark_eV": -0.8}, "B 2p": {"electrons_per_atom": 2.5, "centre_eV": -4.23, "lower_mark_eV": -6.4, "upper_mark_eV": -1.1}}, "states_at_the_fermi_level_per_eV_per_atom": 0.54, "mean_states_per_eV_per_atom_in_ranges_from_the_fermi_level": {"−1.5 to 0 eV": 1.19, "−0.3 to 0 eV": 0.84, "0 to 0.3 eV": 0.4, "0 to 1.5 eV": 0.4}, "shares_at_the_fermi_level_percent": {"Ru 4d": 57, "Ir 5d": 16, "Y 4d": 10, "B 2p": 5, "the rest": 12}, "states_at_the_fermi_level_per_eV_per_atom_of_its_element": {"Y 4d": 0.26, "Ru 4d": 0.77, "Ir 5d": 0.43, "B 2p": 0.14}}, "structure": {"cell": {"a": 4.194, "c": 4.155}, "sites": [["Y", "1a", 0, 0, 0], ["Ru", "2e", 0, 0.5, 0.5], ["Ir", "1c", 0.5, 0.5, 0], ["B", "1d", 0.5, 0.5, 0.5]], "relaxed_in": "r²SCAN", "starting_structure": "a calculated one from the Alexandria database"}, "ground_state": {"method": "r²SCAN", "program": "our DFT code", "energy_above_hull_meV_per_atom": 79, "magnetic_order": "none"}, "notes_on_the_results": {"notes": ["Within 1.5 eV of the Fermi level the density of states, per eV and atom and averaged over about 0.1 eV, is highest (1.75) at −0.50 eV. Within 1.5 eV of the Fermi level it is lowest (0.095) at the upper end of that range."]}, "run_times": {"this_property": ["Our DFT code, r²SCAN single point with density of states (5 atoms, 9×9×9 k-mesh, 16×16×16 k-mesh for the density of states): 47 s on 4 vCPUs (Intel Xeon)."]}}